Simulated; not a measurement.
{"formula": "Y2Ni3RuGa4", "space_group": "P-4m2", "property": "plasma frequency and Fermi velocity", "method": {"name": "r²SCAN", "program": "The DFT code and BoltzTraP2 26.3.1", "known_error": "In our tests on 28 metals, its plasma frequencies missed the measured ones by 13% in the median and were mostly too high, most of all in the magnets Fe and FeSn, at 1.7 and 2.6 times the measured."}, "notes": ["BoltzTraP2 interpolated the bands from 312 irreducible k-points. The sums over the Fermi surface are at 300 K, without spin–orbit coupling. The plasma frequency is Drude's, unscreened. All electrons are taken to have one mean free path λ, which isn't calculated. Correlations that make electrons heavier are left out."], "values": {"plasma_frequency_eV": 4.17, "rms_fermi_velocity_1e5_m_per_s": 4.69, "resistivity_times_mean_free_path_1e-16_ohm_m2": 14.2, "lowest_plasma_frequency_eV": 3.12, "highest_plasma_frequency_eV": 4.6, "resistivity_times_mean_free_path_along_best_axis_1e-16_ohm_m2": 11.5, "resistivity_times_mean_free_path_along_worst_axis_1e-16_ohm_m2": 26.3}, "structure": {"cell": {"a": 4.138, "c": 9.577}, "sites": [["Y", "2g", 0, 0.5, 0.2438], ["Ni", "1a", 0, 0, 0], ["Ni", "2g", 0, 0.5, 0.6242], ["Ru", "1b", 0.5, 0.5, 0], ["Ga", "1c", 0.5, 0.5, 0.5], ["Ga", "1d", 0, 0, 0.5], ["Ga", "2g", 0, 0.5, 0.8678]], "relaxed_in": "r²SCAN", "starting_structure": "a calculated one from the Alexandria database"}, "ground_state": {"method": "r²SCAN", "program": "dft", "energy_above_hull_meV_per_atom": 9, "magnetic_order": "none"}, "notes_on_the_results": {"notes": ["The plasma frequency is 4.60 eV in the ab plane and 3.12 along c, with a root mean square of 4.17. On their own k-mesh, these sums have 0.49 states per eV and atom at the Fermi level.", "The resistivity times λ is 11.5 × 10⁻¹⁶ Ω m² in the ab plane and 26.3 along c, with a harmonic mean of 14.2."]}, "run_times": {"this_property": ["r²SCAN single point with band energies (10 atoms, 256 k-points, bands at 56 k-points): 21 s on 4 vCPUs (AMD EPYC).", "r²SCAN single point with band energies, 4 runs (10 atoms, 256 k-points): from 15 s (bands at 126 k-points) to 31 s (bands at 320 k-points) on 16 vCPUs (AMD EPYC), summing to 89 s.", "BoltzTraP2, band interpolation and Boltzmann transport, 3 runs (10 atoms, 10 bands): from 3 s (56 irreducible k-points) to 6 s (312 irreducible k-points) on 4 vCPUs (AMD EPYC), summing to 13 s.", "Together these used 26 vCPU-minutes."]}}